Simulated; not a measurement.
{"formula": "Sr2SnSe5", "space_group": "P2_12_12", "property": "a calculation that gave no result", "of": "the gap in a hybrid made for molecules, with unscreened exchange at long range", "method": {"name": "a long-range corrected hybrid, starting from the crystal as relaxed in r²SCAN+rVV10", "program": "The DFT code and perhaps", "settings": {"hybrid": "CAM-B3LYP"}, "in_general": "CAM-B3LYP (Yanai et al., 2004) and LC-ωPBE (Vydrov and Scuseria, 2006) lack a crystal's screening. Spin–orbit coupling and zero-point motion are left out. Allowing for those, in our tests CAM-B3LYP's gaps were 1 to 3 eV too wide in semiconductors and main-group oxides, and LC-ωPBE's 4 to 5, reaching 5 and 7 with partly filled d shells. CAM-B3LYP was within about 1 eV in alkali halides and alkaline-earth fluorides. The DFT code gives the levels and the moments. Our own scripts find the band edges, taking levels between the k-mesh's points from a like hybrid of shorter range."}, "notes": ["Its times may leave out other runs that it had begun."], "structure": {"cell": {"a": 12.113, "b": 16.569, "c": 8.609}, "sites": [["Sr", "4c", 0.1154, 0.1786, 0.2555], ["Sr", "4c", 0.1185, 0.1793, 0.758], ["Sr", "4c", 0.2461, 0.4305, 0.2426], ["Sr", "4c", 0.2484, 0.4292, 0.74], ["Sn", "4c", 0.0529, 0.6051, 0.5068], ["Sn", "4c", 0.09, 0.672, 0.9859], ["Se", "2a", 0, 0, 0.3462], ["Se", "2a", 0, 0, 0.8393], ["Se", "2b", 0, 0.5, 0.2789], ["Se", "2b", 0, 0.5, 0.727], ["Se", "4c", 0.0574, 0.8904, 0.5117], ["Se", "4c", 0.061, 0.8917, 0.0104], ["Se", "4c", 0.1208, 0.3255, 0.9954], ["Se", "4c", 0.1314, 0.3186, 0.4949], ["Se", "4c", 0.1267, 0.736, 0.7183], ["Se", "4c", 0.1317, 0.7488, 0.2328], ["Se", "4c", 0.2418, 0.0726, 0.5133], ["Se", "4c", 0.2462, 0.5697, 0.9875]], "relaxed_in": "r²SCAN+rVV10", "starting_structure": "a measured one from the Crystallography Open Database"}, "notes_on_the_results": {"notes": ["The run of CAM-B3LYP didn't finish."]}, "run_times": {"this_calculation": ["CAM-B3LYP single point (64 atoms, 4 k-points): 19 min on 32 vCPUs (AMD EPYC).", "The DFT code, double-range-separated hybrid single point with band energies, unfinished (64 atoms, 4 k-points, bands at 2 k-points): 13 h on 32 vCPUs (AMD EPYC).", "Together these used 410 vCPU-hours."]}}